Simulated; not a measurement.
{"material": "amorphous SiO₂/largely crystalline HfO₂ with an oxide layer of 75% Sm and 25% Rb", "family": "dipole layers between amorphous silica and largely crystalline hafnia", "design": {"dopant": "Rb", "codopant": "Sm", "share": 75}, "added_cations_1e14_per_cm2": {"Rb": 1.81, "Sm": 5.44}, "method": "Learned potentials made this structure. NEP89 quenched the two films, and PET-MAD relaxed them, and then, with every mass set to 25 u, melted the middle of the stack at 5000 K, held it at 3200 K for 4.5 ps, cooled it to 1400 K in 9 ps and then to 100 K, and relaxed it. r²SCAN in our DFT code at 500 eV (PAW, Γ point, dipole correction) then relaxed it for up to 12 steps, towards 0.12 eV/Å. Atoms tagged 0 stayed where the potentials put them, and those tagged 2 moved as one body. The undoped stacks' and crystalline oxides' values were calculated beforehand in our DFT code, with the same PAW files. A threshold shift is the vacuum step of a blank, which is the same stack with a layer of HfO₂, less this stack's. The learned potential is poor for open 4f shells, so it melted Y in place of Sm, and only the DFT relaxation tells the two apart. There Sm is trivalent, with its 4f electrons held in the core, so their levels are left out of the gap.", "check_against_measurements": "This method missed its check: for six elements, differences between mean shifts were 0.32 V off, where 0.25 was allowed and predicting no change gives 0.44. That supports a large change's direction, and not its size. The other quantities are unchecked. No measured shift was compared for Rb. No measured shift was compared for Sm.", "limits": "There is no silicon channel, gate metal or fixed charge, and the layer was put at the interface by hand. The potentials have no explicit long-range electrostatics. PET-MAD's energies favour large dipoles more than r²SCAN's do, so it probably exaggerates differences between layers. The slab's free faces can set its gap. The melt's height is fixed by an assumed volume for each oxide, which the added thickness mostly repeats.", "note": "This is one small glass. Its step scatters from glass to glass by 0.6 to 1.2 V, depending on the layer, so only the mean of many is a prediction. A state's shares are as our DFT code divides it among the atoms, and another division would give other shares.", "caution": "Some of these results are doubtful; see the notes after them.", "zero_of_the_shifts": "The blank only adds HfO₂ to HfO₂, which should shift nothing, yet its vacuum step lies 0.26 ± 0.05 V from that of the stack with no layer, for an unknown cause. So the zero of these shifts is unsure by about that much, and those from the blank were mostly more negative than the measured ones.", "threshold_shift_of_all_cells_V": {"mean": -0.799, "standard_error": 0.088, "cells": 126, "mean_from_the_stack_with_no_layer": -0.53}, "r2SCAN": {"vacuum_step_hafnia_less_silica_eV": -1.302, "slab_gap_eV": 4.081, "highest_filled_state_shares": {"O": 0.94, "Si": 0.01, "Hf": 0.01, "Sm": 0.04, "Rb": 0.0}, "lowest_empty_state_shares": {"O": 0.4, "Si": 0.0, "Hf": 0.59, "Sm": 0.0, "Rb": 0.0}, "threshold_shift_V": 0.506, "largest_force_left_eV_per_angstrom": 0.48, "dopants": {"Rb": {"effective_coordination_number": 5.46, "oxygen_bond_angstrom": 3.055, "share_of_its_oxygens_on_Si": 1.0, "share_of_its_oxygens_on_Hf": 0.08}, "Sm": {"effective_coordination_number": 5.14, "oxygen_bond_angstrom": 2.323, "share_of_its_oxygens_on_Si": 0.57, "share_of_its_oxygens_on_Hf": 0.48}}, "Si_O_Si_bridges": 42, "oxygens_on_one_Si": 13, "O_O_bonds": 0}, "structure_from_the_learned_potentials": {"cell_angstrom": [10.5, 10.5, 29.0], "elements": "O Si O O Si O O O Si O O O Si Si O O Si O O Si Si Si O O O O O O O Si Si O O Si O Si Si O Si O O O O O O O Si O O Si O Si O Si O Si O O O Si O O O Si O O Si Si O O O O O O Hf O O Hf O Hf O Hf O O Hf O O O O O O Hf O O Hf Hf O O Hf O Hf O O O O O O Hf Hf Hf O Hf O Hf Hf O Hf O O O O Hf O O O Hf Hf O O Hf O O O Hf O O Hf O O O Hf O O O Sm O Sm O Sm Sm Rb O O O O O O Sm O Sm Rb O", "tags": "111010011110011110000000011011011100110100001000111110100110100100001011222122221211212122112121111122112111112221121122112212211222121112221221111111111111111111", "positions_angstrom": [[3.3, 7.66, 12.213], [3.192, 7.151, 13.741], [5.991, 6.183, 9.041], [5.727, 4.44, 7.167], [2.872, 8.282, 10.805], [9.86, 3.636, 5.768], [4.069, 10.345, 7.506], [9.147, 9.874, 10.282], [8.152, 9.336, 11.55], [6.822, 3.797, 9.496], [9.624, 8.396, 18.084], [3.89, 1.062, 5.164], [5.192, 7.603, 5.952], [6.13, 0.835, 12.126], [1.205, 4.589, 9.841], [3.313, 5.666, 8.929], [1.718, 5.972, 9.112], [2.062, 2.992, 5.516], [9.553, 6.292, 5.926], [6.739, 4.906, 8.325], [4.602, 10.347, 5.961], [10.162, 10.208, 6.394], [0.714, 2.523, 7.704], [4.682, 3.587, 5.08], [3.867, 2.398, 7.422], [1.853, 1.224, 14.006], [3.143, 1.133, 9.575], [0.279, 1.008, 5.596], [8.641, 1.971, 8.945], [8.558, 8.719, 9.245], [3.622, 2.554, 5.803], [1.657, 7.323, 10.124], [6.96, 1.941, 11.201], [9.326, 8.166, 16.48], [6.201, 0.14, 6.128], [4.479, 6.776, 8.795], [4.823, 5.468, 15.38], [8.74, 9.474, 13.002], [4.22, 1.172, 8.448], [2.487, 9.848, 11.14], [7.399, 4.626, 5.192], [4.439, 8.884, 5.254], [8.222, 4.952, 7.639], [5.248, 6.187, 5.157], [5.795, 1.421, 8.934], [1.017, 6.368, 7.633], [5.783, 4.693, 5.575], [9.318, 7.638, 8.261], [4.686, 6.586, 14.147], [1.104, 3.277, 10.904], [4.513, 0.944, 11.884], [3.079, 0.912, 11.169], [6.625, 9.923, 11.502], [8.778, 4.847, 6.092], [7.917, 2.727, 15.218], [7.301, 9.563, 6.631], [8.658, 9.953, 5.852], [0.433, 1.983, 10.153], [6.301, 5.582, 16.006], [10.303, 7.266, 7.017], [7.971, 7.904, 10.594], [10.142, 0.188, 7.948], [4.367, 7.405, 7.322], [7.132, 2.175, 9.582], [7.586, 9.566, 8.234], [0.325, 8.695, 6.363], [10.347, 1.604, 8.715], [0.586, 2.57, 6.088], [0.496, 3.847, 12.244], [6.732, 8.081, 6.229], [2.234, 5.828, 13.756], [4.151, 8.004, 9.824], [8.755, 9.347, 21.906], [5.256, 6.625, 22.105], [1.757, 8.099, 23.491], [7.213, 7.967, 19.438], [3.498, 1.703, 23.915], [0.003, 0.262, 22.385], [5.249, 4.095, 21.909], [0.003, 5.511, 22.392], [6.966, 5.215, 20.352], [5.258, 8.098, 23.496], [3.651, 2.803, 19.88], [8.694, 0.257, 18.471], [7.004, 0.261, 22.392], [3.562, 7.992, 20.012], [7.002, 1.7, 23.92], [7.12, 2.722, 19.722], [0.006, 9.394, 23.858], [1.754, 6.624, 22.103], [1.733, 10.378, 18.016], [8.6, 4.159, 19.806], [1.752, 1.375, 22.099], [6.926, 0.65, 16.513], [8.75, 2.847, 23.496], [1.804, 9.147, 19.748], [3.679, 5.929, 16.467], [10.138, 6.724, 16.411], [6.806, 1.059, 18.463], [5.306, 5.29, 18.413], [1.75, 2.846, 23.492], [7.009, 9.394, 23.868], [5.307, 2.48, 17.944], [7.744, 7.898, 16.401], [3.505, 6.954, 23.915], [5.127, 7.781, 18.02], [3.266, 0.073, 20.218], [5.385, 3.848, 19.726], [0.024, 1.135, 18.248], [3.583, 6.526, 18.524], [0.002, 1.7, 23.916], [3.504, 5.511, 22.39], [8.755, 6.625, 22.104], [3.466, 1.262, 18.41], [1.918, 3.956, 19.786], [8.753, 1.378, 22.103], [0.067, 6.599, 18.681], [0.096, 0.023, 20.191], [3.508, 9.397, 23.867], [0.007, 6.952, 23.919], [1.612, 2.367, 18.627], [8.817, 9.222, 19.808], [5.261, 9.345, 21.91], [5.254, 1.374, 22.106], [3.446, 5.306, 20.221], [8.757, 8.098, 23.493], [7.003, 5.51, 22.393], [0.012, 5.051, 20.218], [0.062, 7.874, 20.224], [3.503, 0.261, 22.389], [6.993, 4.143, 23.87], [1.76, 9.346, 21.905], [3.549, 1.124, 16.378], [5.25, 2.849, 23.495], [6.99, 10.392, 20.288], [4.457, 3.979, 14.777], [5.381, 8.945, 19.768], [8.744, 4.097, 21.912], [7.008, 6.951, 23.921], [1.75, 4.096, 21.909], [6.808, 6.648, 17.7], [10.496, 4.143, 23.866], [3.499, 4.146, 23.867], [5.128, 10.448, 18.516], [1.805, 10.366, 15.542], [6.396, 1.039, 13.689], [9.434, 3.594, 16.318], [8.641, 5.564, 18.272], [2.011, 3.307, 13.848], [8.437, 0.523, 14.936], [6.007, 4.965, 12.098], [1.811, 7.659, 18.176], [2.449, 2.431, 11.532], [10.279, 1.416, 16.294], [0.77, 4.161, 15.383], [9.506, 2.928, 18.473], [2.5, 8.198, 14.772], [5.533, 2.106, 15.598], [9.963, 9.34, 15.603], [1.601, 6.089, 15.861], [10.312, 6.643, 12.408], [1.665, 5.218, 18.207]]}, "structure_after_r2SCAN": {"cell_angstrom": [10.5, 10.5, 29.0], "elements": "O Si O O Si O O O Si O O O Si Si O O Si O O Si Si Si O O O O O O O Si Si O O Si O Si Si O Si O O O O O O O Si O O Si O Si O Si O Si O O O Si O O O Si O O Si Si O O O O O O Hf O O Hf O Hf O Hf O O Hf O O O O O O Hf O O Hf Hf O O Hf O Hf O O O O O O Hf Hf Hf O Hf O Hf Hf O Hf O O O O Hf O O O Hf Hf O O Hf O O O Hf O O Hf O O O Hf O O O Sm O Sm O Sm Sm Rb O O O O O O Sm O Sm Rb O", "tags": "111010011110011110000000011011011100110100001000111110100110100100001011222122221211212122112121111122112111112221121122112212211222121112221221111111111111111111", "positions_angstrom": [[3.579, 7.512, 12.094], [3.428, 6.862, 13.538], [5.995, 6.182, 9.013], [5.727, 4.44, 7.167], [2.966, 8.236, 10.777], [9.86, 3.636, 5.768], [4.069, 10.345, 7.506], [9.119, 9.766, 10.302], [8.09, 9.135, 11.475], [6.852, 3.789, 9.496], [9.58, 7.37, 17.92], [3.89, 1.062, 5.164], [5.192, 7.603, 5.952], [6.196, 0.759, 12.016], [1.128, 4.617, 9.754], [3.323, 5.654, 8.91], [1.736, 5.974, 9.087], [2.062, 2.992, 5.516], [9.553, 6.292, 5.926], [6.739, 4.906, 8.325], [4.602, 10.347, 5.961], [10.162, 10.208, 6.394], [0.714, 2.523, 7.704], [4.682, 3.587, 5.08], [3.867, 2.398, 7.422], [2.376, 0.899, 13.051], [3.267, 0.98, 9.686], [0.279, 1.008, 5.596], [8.664, 1.986, 8.872], [8.526, 8.675, 9.208], [3.622, 2.554, 5.803], [1.717, 7.284, 10.14], [7.093, 1.828, 11.113], [9.177, 7.092, 16.342], [6.201, 0.14, 6.128], [4.479, 6.776, 8.795], [4.816, 4.948, 15.163], [8.726, 9.066, 12.911], [4.22, 1.172, 8.448], [2.544, 9.727, 11.17], [7.399, 4.626, 5.192], [4.439, 8.884, 5.254], [8.222, 4.952, 7.639], [5.248, 6.187, 5.157], [5.837, 1.437, 8.841], [1.017, 6.368, 7.633], [5.783, 4.693, 5.575], [9.318, 7.638, 8.261], [4.85, 6.214, 14.076], [1.117, 3.3, 10.796], [4.632, 1.02, 11.816], [3.043, 0.886, 11.385], [6.614, 9.799, 11.45], [8.778, 4.847, 6.092], [8.148, 2.185, 15.26], [7.301, 9.563, 6.631], [8.658, 9.953, 5.852], [0.429, 1.948, 10.152], [6.231, 4.651, 15.881], [10.303, 7.266, 7.017], [7.906, 7.781, 10.481], [10.142, 0.188, 7.948], [4.367, 7.405, 7.322], [7.154, 2.16, 9.501], [7.586, 9.566, 8.234], [0.325, 8.695, 6.363], [10.347, 1.604, 8.715], [0.586, 2.57, 6.088], [0.444, 3.797, 12.142], [6.732, 8.081, 6.229], [2.387, 5.616, 13.474], [4.201, 8.041, 9.751], [8.781, 8.304, 21.706], [5.281, 5.581, 21.905], [1.782, 7.055, 23.291], [7.199, 6.998, 19.314], [3.523, 0.659, 23.714], [0.028, -0.782, 22.184], [5.274, 3.051, 21.708], [0.028, 4.467, 22.191], [6.976, 4.218, 20.097], [5.284, 7.054, 23.295], [3.656, 1.753, 19.714], [8.737, -0.728, 18.148], [7.029, -0.783, 22.192], [3.506, 6.958, 19.822], [7.027, 0.656, 23.72], [7.15, 1.698, 19.568], [0.031, 8.35, 23.658], [1.779, 5.58, 21.903], [1.869, 9.437, 17.811], [8.63, 3.081, 19.624], [1.778, 0.331, 21.899], [6.91, -0.014, 16.269], [8.775, 1.803, 23.296], [1.822, 8.181, 19.529], [3.607, 5.288, 16.221], [9.981, 5.621, 16.31], [6.838, 0.108, 18.239], [5.217, 4.256, 18.178], [1.776, 1.803, 23.292], [7.034, 8.35, 23.668], [5.357, 1.562, 17.855], [7.601, 6.853, 16.357], [3.531, 5.911, 23.714], [5.119, 6.772, 17.928], [3.415, -0.999, 20.011], [5.378, 2.844, 19.556], [0.113, 0.125, 17.941], [3.536, 5.514, 18.35], [0.028, 0.656, 23.716], [3.529, 4.468, 22.19], [8.78, 5.581, 21.904], [3.517, 0.333, 18.177], [1.933, 2.936, 19.62], [8.778, 0.334, 21.902], [0.077, 5.595, 18.565], [0.121, -0.96, 19.935], [3.533, 8.353, 23.666], [0.032, 5.908, 23.719], [1.641, 1.396, 18.398], [8.81, 8.272, 19.588], [5.286, 8.301, 21.71], [5.279, 0.33, 21.906], [3.496, 4.246, 20.044], [8.782, 7.054, 23.292], [7.028, 4.466, 22.193], [0.024, 4.025, 20.054], [0.099, 6.896, 20.046], [3.528, -0.783, 22.189], [7.019, 3.099, 23.669], [1.785, 8.302, 21.705], [3.568, 0.631, 16.134], [5.275, 1.805, 23.294], [7.009, 9.417, 20.053], [4.488, 3.565, 14.348], [5.296, 8.031, 19.559], [8.77, 3.053, 21.711], [7.033, 5.907, 23.72], [1.776, 3.052, 21.709], [6.78, 5.611, 17.742], [10.521, 3.099, 23.665], [3.524, 3.102, 23.666], [5.159, 9.481, 18.199], [2.1, 10.122, 14.912], [6.583, 0.874, 13.566], [9.754, 3.133, 16.267], [8.677, 4.515, 18.142], [2.319, 3.235, 13.537], [8.529, -0.15, 14.813], [6.79, 4.411, 12.382], [1.76, 6.721, 17.94], [2.567, 2.64, 11.26], [10.605, 0.455, 15.939], [1.063, 3.778, 15.201], [9.599, 1.908, 18.282], [2.728, 7.907, 14.584], [5.85, 1.918, 15.509], [9.883, 8.115, 15.353], [1.552, 6.003, 15.59], [10.328, 6.581, 12.184], [1.693, 4.269, 18.132]]}, "notes_on_the_results": {"known_limit": "Where our DFT code holds a lanthanide's 4f shell in the core, it uses pslibrary's PAW files with an added f projector. That projector was set by agreement with VASP, so a repeat in VASP isn't wholly independent. "}, "run_times": ["melt and quench of 2 cells with the learned potential PET-MAD, 64 runs (162 atoms): 2,104 to 6,999 s each on 4 vCPUs (AMD EPYC, Intel Xeon).", "r²SCAN relaxation in our DFT code, 127 runs (162 atoms): 196 to 1,359 s each on 16 vCPUs (AMD EPYC, Intel Xeon).", "HSE06 single point in our DFT code, 4 runs (162 atoms): 490 to 1,117 s each on 16 vCPUs (AMD EPYC, Intel Xeon)."]}